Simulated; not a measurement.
{"formula": "ScRu2Ga2", "space_group": "P4/mbm", "property": "orbital make-up of the electronic states", "method": {"name": "r²SCAN, with Löwdin's projections of the states", "program": "our DFT code", "known_error": "In our tests on 61 crystals, our DFT code and VASP agreed within 0.05 eV on a centre and 1 point on a share nine times in ten, but another choice of orbitals often changes a share by 10 to 60% of itself, and typically moves a centre by 0.1 eV, or by 0.3 for an early metal's d and 0.7 for a metal's p."}, "notes": ["Our DFT code projects the states on free atoms' orbitals, made orthogonal by Löwdin's method, and our own script averages over energy, so counts and shares are approximate.", "A shell's centre is the mean energy of the middle 80% of its filled states, over all its element's atoms, and its marks are the means around their 10% and 90% points. Its count includes its share of the bonds, so a formally empty shell has one too.", "Energies are from the Fermi level, and states are counted down to −12 eV, or −17 for Sc 3d, Ga 4s and Ga 4p. A shell may have gaps between its marks, so its centre is a mean and needn't be a level. Weight in a distant band can pull a mark far out, and the centre too.", "Densities of states are of both spins, and are converged to about 5%, except beside narrow peaks and in dips. Those at the Fermi level are averaged over about 0.1 eV, so beside a steep edge they take in its tail.", "The rest of the states lies in shells that aren't named, such as most elements' outer s, or in no orbital, as between the atoms. Most metals' empty p shells aren't projected on, so their neighbours' counts and shares take in part of that weight.", "The d shell of Sc is wide enough to take in part of the neighbours' states, so its weight in the filled states and at the Fermi level can be too high."], "values": {"filled_shells": {"Sc 3d": {"electrons_per_atom": 1.7, "centre_eV": -2.33, "lower_mark_eV": -5.6, "upper_mark_eV": -0.8}, "Ru 4d": {"electrons_per_atom": 7.5, "centre_eV": -2.34, "lower_mark_eV": -4.6, "upper_mark_eV": -0.8}, "Ga 4s": {"electrons_per_atom": 1.0, "centre_eV": -7.57, "lower_mark_eV": -9.7, "upper_mark_eV": -4.2}, "Ga 4p": {"electrons_per_atom": 2.2, "centre_eV": -3.81, "lower_mark_eV": -7.5, "upper_mark_eV": -1.5}}, "states_at_the_fermi_level_per_eV_per_atom": 0.33, "mean_states_per_eV_per_atom_in_ranges_from_the_fermi_level": {"−1.5 to 0 eV": 0.71, "−0.3 to 0 eV": 0.29, "0 to 0.3 eV": 0.43, "0 to 1.5 eV": 0.7}, "shares_at_the_fermi_level_percent": {"Ru 4d": 63, "Ga 4p": 16, "Sc 3d": 12, "Ga 4s": 1, "the rest": 8}, "states_at_the_fermi_level_per_eV_per_atom_of_its_element": {"Sc 3d": 0.19, "Ru 4d": 0.52, "Ga 4s": 0.011, "Ga 4p": 0.14}}, "structure": {"cell": {"a": 7.075, "c": 3.022}, "sites": [["Sc", "2a", 0, 0, 0], ["Ru", "4h", 0.1676, 0.6676, 0.5], ["Ga", "4g", 0.3709, 0.8709, 0]], "relaxed_in": "r²SCAN", "starting_structure": "a calculated one from the Open Quantum Materials Database"}, "ground_state": {"method": "r²SCAN", "program": "our DFT code", "energy_above_hull_meV_per_atom": 18, "magnetic_order": "none"}, "notes_on_the_results": {"notes": ["Within 1.5 eV of the Fermi level the density of states, per eV and atom and averaged over about 0.1 eV, is highest (1.65) at −0.90 eV. Within 1.5 eV of the Fermi level it is lowest (0.28) at −0.30 eV."]}, "run_times": {"this_property": ["Our DFT code, r²SCAN single point with density of states (10 atoms, 300 k-points, 2,200-point k-mesh for the density of states): 19 s on 16 vCPUs (AMD EPYC)."]}}